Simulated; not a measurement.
{"formula": "Ga2S3", "space_group": "Cc", "property": "the optical frequencies, with the atoms that move in each", "method": {"name": "lattice dynamics at Γ, starting from the crystal as relaxed in OFR2", "program": "VASP 6.6.1", "run_in": "OFR2", "as_run": ["VASP calculated the vibrations at Γ from displacements in OFR2, for the relaxed crystal."], "in_general": "The harmonic frequencies at the zone centre of the primitive cell are calculated in the ground state's own method and magnetic order, for a metal or an insulator. They leave out the longitudinal shift, anharmonicity and the rest of the zone, so they can't show that a crystal is stable. Against 15 or more crystals' measurements, r²SCAN's and HSE06's highest frequency was typically 2 or 3% off, more if soft. Our DFT code gives the force constants, or VASP the forces on displaced atoms, from which our own scripts take them. The scripts impose the crystal's symmetry and the acoustic sum rule, and find the modes."}, "notes": ["VASP calculated the vibrations at Γ from displacements in OFR2, for the relaxed crystal."], "structure": {"cell": {"a": 11.144, "b": 6.398, "c": 7.016, "beta": 121.08}, "sites": [["Ga", "4a", 0, 0.0659, 0], ["Ga", "4a", 0.1591, 0.4033, 0.4904], ["S", "4a", 0.0261, 0.4154, 0.1061], ["S", "4a", 0.2055, 0.0876, 0.6364], ["S", "4a", 0.3623, 0.4048, 0.1149]], "relaxed_in": "OFR2", "starting_structure": "a measured one from the Crystallography Open Database"}, "values": {"lowest_optical_vibration_at_Γ_in_cm⁻¹": 70, "highest_vibration_at_Γ_without_the_longitudinal_shift_in_cm⁻¹": 396}, "notes_on_the_results": {"notes": ["Optical vibrations at Γ in cm⁻¹, each with the element that has the largest share of its kinetic energy: 70 (56% Ga), 79 (64% Ga), 85 (68% S), 97 (70% Ga), 111 (77% Ga), 111 (62% S), 137 (58% Ga), 142 (66% Ga), 143 (53% Ga), 153 (64% Ga), 170 (52% S), 230 (87% S), 264 (55% Ga), 277 (55% S), 286 (56% S), 302 (72% S), 316 (80% S), 322 (84% S), 325 (79% S), 327 (80% S), 341 (94% S), 342 (87% S), 342 (95% S), 381 (69% S), 381 (65% S), 396 (78% S), 396 (78% S). In a polar crystal these are the transverse frequencies.", "Each element's frequency in cm⁻¹, if one of its atoms moved in every primitive cell, all in step, with the other atoms held, as a root mean square over sites and directions: Ga 206 and S 279. The root mean square of all the frequencies at Γ, with the three acoustic ones as zero, is 252 cm⁻¹."]}, "run_times": {"this_calculation": ["VASP, OFR2 forces in one displaced cell for Γ phonons, 30 runs (10 atoms, 72 k-points): 67 s to 4.1 min each on 16 vCPUs, summing to 57 min."]}}